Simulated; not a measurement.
{"formula": "BaAs2O6", "space_group": "P6_3/mcm", "property": "lattice thermal conductivity", "of": {"temperature_K": 600}, "method": {"name": "the phonons' Boltzmann equation with three-phonon, four-phonon and isotope scattering, and wave-like tunnelling between branches, on forces from r²SCAN", "program": "The DFT code, phono3py 4.13 and FourPhonon 1.3, with our own scripts for the force constants", "known_error": "In our test of r²SCAN near 300 K on 44 crystals that are bonded in three dimensions, it lay typically 13% above single crystals' measured values and 50% above polycrystals', and one in ten was off by a factor of 2."}, "notes": ["The crystal is taken as perfectly ordered, and any mixing of its elements on one kind of site, as in a solid solution, would usually lower the conductivity, and greatly if their masses differ widely.", "The conductivity is a mean over directions, for the perfect lattice as it is at 0 K, whether or not that survives to this temperature.", "The force constants were fitted to the forces in 52 randomly displaced supercells, with Born charges found by perturbation theory with r²SCAN.", "The strongest bonds set the cubic forces' share, which says little of a loosely held atom.", "The carriers' medians are weighted by the heat that each mode carries, and that of the free path needn't be the product of the other two. These medians follow whichever modes still carry the heat, so more scattering can raise them.", "The carriers' speed along a direction is only its part that way, and the figures that name no direction are of the mean.", "Branches are counted from the lowest at each wavevector.", "The phonons' mesh has 405 wavevectors, and a listed mode's share of the heat is that of all its equivalent wavevectors together. The modes nearest Γ also stand for the longer waves that the mesh misses, so their shares, and those of the lowest frequencies, depend on the mesh.", "Tunnelling between branches is in the conductivity, and is left out of the shares of the heat and of the medians.", "Wavevectors q are in the reciprocal axes of the conventional cell.", "The remaining notes are on the crystal's structure and ground state.", "The gap in r²SCAN is typically 20 to 30% too narrow, by our tests."], "caution": "Some of these results are doubtful; see the notes after them.", "values": {"conductivity_W_per_m_K": 6.2, "conductivity_by_axis_W_per_m_K": {"a": 7.7, "b": 7.7, "c": 3.2}, "isotopically_pure_conductivity_W_per_m_K": 6.2, "conductivity_in_100_nm_grains_W_per_m_K": 4.9, "conductivity_by_axis_within_one_100_nm_grain_W_per_m_K": {"a": 6.2, "b": 6.2, "c": 2.4}, "frequency_below_which_heat_is_carried_in_100_nm_grains_cm-1": {"50%": 108, "90%": 367}, "percent_of_heat_by_the_lowest_three_branches_in_100_nm_grains": 32, "lattice_thermal_diffusivity_mm2_per_s": 2.2, "isochoric_heat_capacity_MJ_per_m3_K": 2.78, "heat_carriers": {"median_free_path_nm": 13, "median_speed_km_per_s": 3.1, "median_lifetime_ps": 5.6, "percent_of_heat_capacity_that_carries_half_the_heat": 2.9}, "heat_carriers_along_the_best_direction": {"median_speed_km_per_s": 2.5, "median_lifetime_ps": 4.8, "percent_of_heat_capacity_that_carries_half_the_heat": 1.9}, "heat_carriers_along_the_worst_direction": {"median_speed_km_per_s": 2.2, "median_lifetime_ps": 9.0, "percent_of_heat_capacity_that_carries_half_the_heat": 0.49}, "frequency_below_which_heat_is_carried_cm-1": {"50%": 90, "90%": 346}, "percent_of_heat_by_frequency_cm-1": {"0 to 50": 19, "50 to 100": 38, "100 to 150": 13, "150 to 200": 8, "200 to 250": 7, "250 to 300": 2, "300 to 350": 5, "350 to 400": 4, "400 to 450": 2, "over 450": 4}, "percent_of_heat_by_branch": {"1": 9, "2": 17, "3": 17, "4": 5, "5": 6, "6": 5, "7 to 54": 42}, "modes_that_carry_the_most_heat": [{"branch": 3, "at": "q = (1/9, 0, 0)", "equivalent_wavevectors": 6, "frequency_cm-1": 58, "speed_km_per_s": 5.9, "lifetime_ps": 20, "percent_of_heat": 6.2}, {"branch": 2, "at": "q = (1/9, 0, 0)", "equivalent_wavevectors": 6, "frequency_cm-1": 31, "speed_km_per_s": 3.3, "lifetime_ps": 57, "percent_of_heat": 5.6}, {"branch": 3, "at": "q = (1/9, 0, 1/5)", "equivalent_wavevectors": 12, "frequency_cm-1": 62, "speed_km_per_s": 5.5, "lifetime_ps": 11, "percent_of_heat": 4.5}, {"branch": 2, "at": "q = (1/9, 0, 1/5)", "equivalent_wavevectors": 12, "frequency_cm-1": 35, "speed_km_per_s": 3.2, "lifetime_ps": 20, "percent_of_heat": 2.9}, {"branch": 2, "at": "q = (1/9, 0, 2/5)", "equivalent_wavevectors": 12, "frequency_cm-1": 50, "speed_km_per_s": 3.0, "lifetime_ps": 24, "percent_of_heat": 2.3}, {"branch": 1, "at": "q = (1/9, 0, 1/5)", "equivalent_wavevectors": 12, "frequency_cm-1": 34, "speed_km_per_s": 3.3, "lifetime_ps": 14, "percent_of_heat": 2.1}, {"branch": 3, "at": "q = (0, 0, 1/5)", "equivalent_wavevectors": 2, "frequency_cm-1": 31, "speed_km_per_s": 5.4, "lifetime_ps": 38, "percent_of_heat": 2.0}, {"branch": 5, "at": "q = (1/9, 0, 2/5)", "equivalent_wavevectors": 12, "frequency_cm-1": 74, "speed_km_per_s": 4.4, "lifetime_ps": 6.8, "percent_of_heat": 1.4}], "heat_capacity_weighted_anharmonic_linewidth_percent_of_frequency": 2.2, "cubic_forces_at_classical_thermal_displacements_percent_of_harmonic": 16, "four_phonon_percent_of_heat_carrying_phonons_scattering": 6, "tunnelling_percent_of_conductivity": 7}, "structure": {"cell": {"a": 4.899, "c": 11.703}, "sites": [["Ba", "2a", 0, 0, 0.25], ["As", "4d", "1/3", "2/3", 0], ["O", "12k", 0.3872, 0, 0.0891]], "relaxed_in": "r²SCAN", "starting_structure": "a calculated one from the Open Quantum Materials Database"}, "ground_state": {"method": "r²SCAN", "program": "dft", "energy_above_hull_meV_per_atom": 0, "magnetic_order": "none"}, "notes_on_the_results": {"notes": ["The conductivity would be 7% higher without four-phonon scattering, and 2% lower in the relaxation-time approximation.", "Our own correction for the longest sound waves, which phono3py's mesh samples poorly, gives 10% of the conductivity.", "The grains' walls are taken to scatter every phonon. The conductivity in grains includes 0.43 W/(m K) of tunnelling, which was calculated again with the walls' scattering added to the modes' widths. The values by axis within one grain include tunnelling.", "Tunnelling isn't calculated again for the mean values without four-phonon scattering and with one isotope of each element, but is held at 0.43 W/(m K).", "By the fitted force constants, the lowest optical mode at Γ is 61 cm⁻¹, moving the atoms mostly perpendicular to c, with 60% of its kinetic energy on As and 40% on O; and the lowest mode of the waves that double the cell, at A, is 37 cm⁻¹, moving the atoms mostly perpendicular to c, with 42% of its kinetic energy on As, 31% on Ba and 27% on O. Under 40 cm⁻¹ the fit can be off by tens of cm⁻¹, and can hide a weak instability. A mode can be low because its atoms are heavy, so these shares needn't show which atom is held most loosely.", "A separate calculation of its harmonic spectrum, by frozen waves, found no imaginary mode at its own wavevectors."]}, "run_times": {"this_property": ["Drawing of randomly displaced supercells: 1 s on 4 vCPUs (AMD EPYC).", "r²SCAN single point, 32 runs: from 14 s (54 atoms, 3 k-points) to 31 s (90 atoms, 2 k-points) on 4 vCPUs (Intel Xeon), summing to 12 min.", "r²SCAN single point, 24 runs: from 4 s (72 atoms, 4 k-points) to 21 s (90 atoms, 2×2×2 k-mesh) on 16 vCPUs, summing to 4.1 min.", "r²SCAN DFPT permittivity and Born charges with their ground state (18 atoms, 50 k-points, further k-points of its own for the field's response): 9 s on 16 vCPUs (AMD EPYC).", "phono3py and FourPhonon, phonon Boltzmann transport with three-phonon scattering and randomly sampled four-phonon processes, after a fit of force constants to given forces (18 atoms, 405 three-phonon q-points): 2.8 min on 16 vCPUs (AMD EPYC).", "Together these used 2.7 vCPU-hours."]}}